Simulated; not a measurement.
{"material": "AlN with Hf on 6.25% of the cation sites and compensating vacancies on 2.08% of the cation sites, as a (0001) film at -3% biaxial strain", "series": ["AlN with 3 Hf on cation sites and 1 cation vacancy, in a cell of 48 formula units, as a film: the strain changes", "AlN with 3 X on cation sites and 1 cation vacancy, in a cell of 48 formula units, as a film at -3% strain: the element X changes"], "method": "Plane-wave PAW DFT in our DFT code, with static nuclei, in a neutral periodic cell of 48 formula units, Al44Hf3N48. Structures were searched with the learned potential PET-MAD, which also proposed the steps, and relaxed on r²SCAN+rVV10's forces at the k-point (¼, ¼, ¼). Values in r²SCAN, PBEsol and LDA are each relaxed again in that functional, on its own lattice, and HSE06's are single points on the r²SCAN+rVV10 structures. Energies, gaps and charges are taken on four k-points that include Γ, after a search for lower electronic states, which also tries spin in the main method, and in the others if the gap is narrow. A gap is between the last filled and the first empty level there, a defect's included. The smooth cutoff is centred at 570 eV, or 510 eV in HSE06. The film is a bulk cell with no surfaces, whose plane is held at this strain from the same composition's stress-free wurtzite phase (positive is tensile). Its height is free. The cations are in one fixed quasi-random arrangement. Coordinations are Hoppe's effective ones, with their weighted bond lengths. PET-MAD tried each compensating vacancy or guest anion on each site in turn, separately in each stress-free phase. The layered structure is the wurtzite's own cell, relaxed with each column's mean buckling held at zero, so it needn't be a minimum. Two cells' levels are lined up by the mean electrostatic potential at their N atoms. There is no vibrational, surface or interface energy.", "known_errors": ["The checks against measurements give mean differences, for r²SCAN+rVV10 unless another method is named. Our marks were set beforehand. A value's is in brackets, and changes between compositions or stresses have to be within 50% of their size, with 80% going the right way.", "The lattice constant a, against AlScN and GaScN films: 0.8% off on 13 values (mark 1%); the changes are 31% off; 9 of 9 go the right way. This met our marks.", "The ratio c/a, against AlScN, AlBN, GaScN and ZnMgO films: 0.9% off on 20 values (mark 1.5%); the changes are 33% off; 12 of 12 go the right way. This met our marks.", "The HSE06 gap, against AlScN, AlBN, AlYN and ZnMgO films: 12% off on 13 values (mark 10%); the changes are 39% off; 7 of 8 go the right way. This missed our marks.", "The dopant's share past which rock salt is lower than wurtzite, against where it first appears in films: 33% off on 4 values (mark 25%). This missed our marks. It's 49% against 35 to 40% in AlScN, 37% against 58% in ZnMgO, and 19% against 30% in AlCrN.", "Other dopants weren't checked, nor the effects of vacancies or strain.", "VASP's r²SCAN+rVV10 differs by 1% on 7 energies (of 339 meV per formula unit on average).", "In undoped crystals, on 33 energies (of 350 meV per formula unit on average), the differences from the RPA are 3% for r²SCAN+rVV10, 5% for r²SCAN, 9% for PBEsol, 6% for LDA and 4% for HSE06.", "A doped cell's stress-free phases are searched twice, the second time harder. So a lower form may remain.", "Another quasi-random arrangement of the dopants changed 36 energies between phases by 5% on average, and 27 meV per formula unit at most."], "energy_over_the_wurtzite_phase_meV_per_formula_unit": {"layered hexagonal (held flat)": {"r²SCAN+rVV10": 580.8, "r²SCAN": 580.0, "PBEsol": 541.6, "LDA": 559.1, "HSE06": 575.2, "methods_agree_on_the_sign": "yes"}}, "lowest_of_these": {"r²SCAN+rVV10": "wurtzite", "r²SCAN": "wurtzite", "PBEsol": "wurtzite", "LDA": "wurtzite", "HSE06": "wurtzite"}, "changes": {"from": "AlN with Hf on 6.25% of the cation sites and compensating vacancies on 2.08% of the cation sites, as a (0001) film at 0% biaxial strain", "the layered hexagonal (held flat) phase's energy over the wurtzite phase's, in meV per formula unit": {"r²SCAN+rVV10": 227.9, "r²SCAN": 221.7, "PBEsol": 224.8, "LDA": 235.9, "HSE06": 224.1, "methods_agree_on_the_sign": "yes"}, "the wurtzite phase's gap, in eV": {"r²SCAN+rVV10": -0.04, "r²SCAN": -0.01, "PBEsol": 0.08, "LDA": -0.08, "HSE06": 0.02, "methods_agree_on_the_sign": "no"}, "the wurtzite phase's last filled and first empty levels, in eV": {"HSE06": [0.05, 0.07]}}, "phases": {"wurtzite": {"search": "PET-MAD relaxed 17 starts, of which 17 kept this phase, and r²SCAN+rVV10 refined 1.", "r²SCAN+rVV10": {"a_A": 3.044, "c_A": 5.088, "c_over_a": 1.671, "mean_u": 0.3768, "least_and_most_buckling_of_a_column_A": [0.13, 0.7], "volume_per_cation_site_A3": 20.42, "by_element": {"Al": {"coordination": 4.0, "bond_A": 1.865, "bader_charge_e": 2.5}, "Hf": {"coordination": 4.1, "bond_A": 2.024, "bader_charge_e": 2.32}, "N": {"coordination": 3.9, "bond_A": 1.871, "bader_charge_e": -2.44}}, "mean_stress_in_the_plane_GPa": -14.7}, "r²SCAN": {"a_A": 3.048, "c_A": 5.095}, "PBEsol": {"a_A": 3.053, "c_A": 5.102}, "LDA": {"a_A": 3.029, "c_A": 5.063}, "gap_eV": {"r²SCAN+rVV10": 3.14, "r²SCAN": 3.17, "PBEsol": 2.62, "LDA": 2.6, "HSE06": 3.93}, "lowest_sites_found": [{"what": "cation vacancy", "bonded_sites": ["N", "N", "N", "N"], "nearest_dopant_A": 3.0}]}, "layered hexagonal (held flat)": {"r²SCAN+rVV10": {"a_A": 3.044, "c_A": 4.702, "c_over_a": 1.544, "mean_u": 0.5, "least_and_most_buckling_of_a_column_A": [0.0, 0.0], "volume_per_cation_site_A3": 18.87, "by_element": {"Al": {"coordination": 3.2, "bond_A": 1.765, "bader_charge_e": 2.52}, "Hf": {"coordination": 4.1, "bond_A": 1.975, "bader_charge_e": 2.33}, "N": {"coordination": 3.1, "bond_A": 1.772, "bader_charge_e": -2.46}}, "mean_stress_in_the_plane_GPa": -50.4}, "r²SCAN": {"a_A": 3.048, "c_A": 4.736}, "PBEsol": {"a_A": 3.053, "c_A": 4.682}, "LDA": {"a_A": 3.029, "c_A": 4.627}, "gap_eV": {"r²SCAN+rVV10": 3.31, "r²SCAN": 3.39, "PBEsol": 2.74, "LDA": 2.68, "HSE06": 4.04}, "last_filled_and_first_empty_levels'_shifts_from_the_wurtzite_phase_eV": {"HSE06": [-0.15, -0.05]}}}, "r²SCAN+rVV10_structure_of_the_wurtzite_phase": {"cell_A": [[9.133, 0.0, 0.0], [0.0, 10.546, 0.0], [0.0, 0.0, 10.177]], "fractional_positions": {"Al": "0.9993 0.0009 0.0000; 0.1660 0.2518 0.0016; 0.0026 0.1668 0.2516; 0.1652 0.4184 0.2502; 0.9957 0.9990 0.5030; 0.1643 0.2543 0.5023; 0.0013 0.1674 0.7511; 0.1626 0.4199 0.7508; 0.9994 0.5010 0.9982; 0.1654 0.7478 0.9981; 0.0044 0.6665 0.2513; 0.1638 0.9144 0.2445; 0.9982 0.4998 0.5009; 0.1613 0.7448 0.5034; 0.9903 0.6682 0.7468; 0.1603 0.9145 0.7561; 0.3329 0.9997 0.9999; 0.5015 0.2474 0.0059; 0.3303 0.1686 0.2480; 0.4971 0.4110 0.2533; 0.5036 0.2518 0.4988; 0.3307 0.1683 0.7580; 0.3321 0.5022 0.0046; 0.4964 0.7503 0.9950; 0.3275 0.6685 0.2516; 0.4993 0.9217 0.2452; 0.3297 0.5034 0.4944; 0.5040 0.7449 0.5040; 0.3299 0.6746 0.7459; 0.5049 0.9113 0.7538; 0.6686 0.9994 0.9988; 0.8350 0.2487 0.9996; 0.6689 0.1654 0.2507; 0.8392 0.4092 0.2519; 0.6726 0.9990 0.5010; 0.8346 0.2495 0.5025; 0.6698 0.1639 0.7504; 0.8361 0.4180 0.7485; 0.6717 0.4951 0.0041; 0.8370 0.7523 0.9936; 0.8383 0.9226 0.2511; 0.6719 0.5009 0.4967; 0.8321 0.7494 0.5052; 0.8322 0.9125 0.7468", "Hf": "0.3351 0.9948 0.5062; 0.5028 0.4254 0.7484; 0.6675 0.6680 0.2261", "N": "0.0027 0.0039 0.1861; 0.1660 0.2530 0.1878; 0.0020 0.1658 0.4389; 0.1646 0.4176 0.4356; 0.0013 0.0034 0.6883; 0.1683 0.2527 0.6891; 0.0021 0.1672 0.9375; 0.1682 0.4177 0.9380; 0.9987 0.5004 0.1857; 0.1659 0.7487 0.1843; 0.9980 0.6637 0.4356; 0.1562 0.9102 0.4323; 0.0002 0.4999 0.6864; 0.1605 0.7518 0.6882; 0.0002 0.6654 0.9346; 0.1655 0.9158 0.9416; 0.3301 0.0027 0.1895; 0.4997 0.2457 0.1911; 0.3326 0.1744 0.4352; 0.4988 0.4180 0.4398; 0.3303 0.0019 0.7057; 0.4986 0.2407 0.6849; 0.3335 0.1686 0.9428; 0.5006 0.4159 0.9510; 0.3342 0.5009 0.1907; 0.4798 0.7601 0.1831; 0.3314 0.6691 0.4351; 0.5131 0.9121 0.4293; 0.3194 0.5085 0.6788; 0.4811 0.7603 0.6784; 0.3322 0.6650 0.9341; 0.5009 0.9177 0.9394; 0.6687 0.9999 0.1855; 0.8362 0.2454 0.1867; 0.6679 0.1662 0.4377; 0.8366 0.4130 0.4354; 0.6659 0.0004 0.6864; 0.8353 0.2485 0.6887; 0.6667 0.1671 0.9378; 0.8351 0.4145 0.9361; 0.6686 0.4788 0.1903; 0.8536 0.7617 0.1837; 0.6682 0.6656 0.4330; 0.8343 0.9171 0.4354; 0.6788 0.4923 0.6748; 0.8413 0.7567 0.6814; 0.6671 0.6648 0.9931; 0.8341 0.9190 0.9348"}}, "run_times": ["one phase's search with PET-MAD, and its r²SCAN+rVV10 relaxations in our DFT code (95 atoms): 683 s on 4 vCPUs (AMD EPYC).", "one phase's search with PET-MAD, and its r²SCAN+rVV10 relaxations in our DFT code (95 atoms): 652 s on 8 vCPUs (AMD EPYC).", "one phase's r²SCAN+rVV10 relaxations in our DFT code as a clamped film, with starts and steps from PET-MAD (95 atoms): 136 s on 8 vCPUs (AMD EPYC).", "one route's r²SCAN+rVV10 relaxations and elastic bands in our DFT code, with starts and steps from PET-MAD (95 atoms): 589 s on 8 vCPUs (AMD EPYC 9755).", "r²SCAN+rVV10 single points in our DFT code, with a search for lower electronic states and Bader charges (95 atoms): 474 s on 8 vCPUs (AMD EPYC 9755).", "the phases, bands and saddle relaxed again in r²SCAN, in our DFT code, with steps from PET-MAD (95 atoms): 594 s on 8 vCPUs (AMD EPYC 9755).", "r²SCAN single points in our DFT code, with a search for lower electronic states (95 atoms): 187 s on 8 vCPUs (AMD EPYC 9755).", "the phases, bands and saddle relaxed again in PBEsol, in our DFT code, with steps from PET-MAD (95 atoms): 323 s on 8 vCPUs (AMD EPYC 9755).", "PBEsol single points in our DFT code, with a search for lower electronic states (95 atoms): 63 s on 8 vCPUs (AMD EPYC 9755).", "the phases, bands and saddle relaxed again in LDA, in our DFT code, with steps from PET-MAD (95 atoms): 377 s on 8 vCPUs (AMD EPYC 9755).", "LDA single points in our DFT code, with a search for lower electronic states (95 atoms): 37 s on 8 vCPUs (AMD EPYC 9755).", "HSE06 single points in our DFT code, with a search for lower electronic states (95 atoms): 24 s on one H100."]}